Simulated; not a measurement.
{"formula": "Ba5Mn3O12F", "space_group": "P6_3/m", "property": "magnetic ground state among collinear orders", "method": {"name": "r²SCAN+U (U = 1.7 eV on Mn)", "program": "dft", "known_error": "On oxides and halides with a U in our tests, it told rightly whether a magnet has a net moment or is an antiferromagnet in 158 of 184, missed measured ordered moments by 0.3 μB on average, and gave an order to 10 of 11 that really have none. Its competing phases and elements may have used any of our builds. Put on one zero, their energies agreed within 0.13 meV per atom in nine of ten, but about one magnetic run in fifty ended in another state."}, "notes": ["The moments are spins alone, and a site's is that within a sphere whose radius is about 0.4 of its atom's shortest bond.", "A label such as O1 counts that element's sites, in the structure's order.", "In our tests on oxides, the gap in r²SCAN with a U missed measured ones by 0.5 eV on average, and was about as often too wide as too narrow."], "caution": "Some of these results are doubtful; see the notes after them.", "structure": {"cell": {"a": 10.369, "c": 7.874}, "sites": [["Ba", "4f", "1/3", "2/3", 0.0013], ["Ba", "6h", 0.2566, 0.0166, 0.25], ["Mn", "6h", 0.0335, 0.6325, 0.25], ["O", "6h", 0.1248, 0.5351, 0.25], ["O", "6h", 0.4811, 0.3276, 0.25], ["O", "12i", 0.0919, 0.7449, 0.0781], ["F", "2a", 0, 0, 0.25]], "relaxed_in": "r²SCAN+U (U = 1.7 eV on Mn)", "starting_structure": "a calculated one from the Materials Project"}, "values": {"magnetic_order": "ferrimagnetic", "kind_of_order_is_decided_in_this_method": false, "net_moment_μB_per_formula_unit": 2.0, "magnetisation_T": 0.064, "site_moments_μB": {"Mn": [1.54, -1.54], "O1": [0.03, -0.03], "O3": [0.03, -0.03]}, "list_of_orders": [{"order": "spins opposed in 2/3 of the Mn–Mn pairs at 4.65 Å and none at 5.61 Å", "energy_meV_per_magnetic_atom": -0.5}, {"order": "spins opposed in all of the Mn–Mn pairs at 4.65 Å and 1/3 at 5.61 Å", "energy_meV_per_magnetic_atom": -0.2}, {"order": "the ground state's order (spins opposed in 2/3 of the Mn–Mn pairs at 4.65 Å and 1/3 at 5.61 Å)", "energy_meV_per_magnetic_atom": -0.2}, {"order": "parallel spins", "energy_meV_per_magnetic_atom": 0}]}, "ground_state": {"method": "r²SCAN+U", "program": "dft", "energy_above_hull_meV_per_atom": 0}, "notes_on_the_results": {"notes": ["By their coarse meshes of k-points, the list's energies can be several meV off.", "The lowest orders that were compared lie within 1 meV per magnetic atom of each other, so in this method the crystal would order only below about 10 K, if at all, unless other pairs of spins couple more strongly.", "The magnetic order is undecided, since the lowest states are too close to rank with confidence. One of them has opposed spins and no net moment, and the values are for another. Spins are opposed in 2/3 of the Mn–Mn pairs at 4.65 Å and in 2/3 at 5.11 Å.", "No state is clearly lower than this one, of those found from 14 collinear starts. The list's distances and energies, per Mn, are from rougher runs with fewer k-points, on the structure relaxed from parallel spins. With the full k-points, and relaxed only where that promised a gain, this state lies 0.2 meV per Mn below parallel spins. Relaxing this order promised next to no gain, so its structure is the one to which the parallel start relaxed. In the rougher runs, an opposed order at +1.4 meV per Mn has a gap in r²SCAN+U that is 0.24 eV wider than parallel spins'. The list leaves out further states, from +0.1 up.", "The electrons with a U may settle in several states, and this is the lowest that a search found in this cell."]}}